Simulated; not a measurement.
{"formula": "Rh4Zn5Ge", "space_group": "C2/m", "property": "plasma frequency and Fermi velocity", "method": {"name": "r²SCAN", "program": "The DFT code and BoltzTraP2 26.3.1", "known_error": "In our tests on 28 metals, its plasma frequencies missed the measured ones by 13% in the median and were mostly too high, most of all in the magnets Fe and FeSn, at 1.7 and 2.6 times the measured."}, "notes": ["BoltzTraP2 interpolated the bands from 1214 irreducible k-points. The sums over the Fermi surface are at 300 K, without spin–orbit coupling. The plasma frequency is Drude's, unscreened. All electrons are taken to have one mean free path λ, which isn't calculated. Correlations that make electrons heavier are left out."], "structure": {"cell": {"a": 13.804, "b": 4.036, "c": 5.249, "beta": 111.56}, "sites": [["Rh", "4i", 0.1923, 0, 0.6068], ["Rh", "4i", 0.4184, 0, 0.2051], ["Zn", "2a", 0, 0, 0], ["Zn", "4i", 0.2098, 0, 0.1134], ["Zn", "4i", 0.3851, 0, 0.6901], ["Ge", "2c", 0, 0, 0.5]], "relaxed_in": "r²SCAN", "starting_structure": "a calculated one from the Alexandria database"}, "values": {"plasma_frequency_eV": 4.69, "rms_fermi_velocity_1e5_m_per_s": 6.58, "resistivity_times_mean_free_path_1e-16_ohm_m2": 15.6, "lowest_plasma_frequency_eV": 3.43, "highest_plasma_frequency_eV": 5.68, "resistivity_times_mean_free_path_along_best_axis_1e-16_ohm_m2": 10.5, "resistivity_times_mean_free_path_along_worst_axis_1e-16_ohm_m2": 25.7}, "ground_state": {"method": "r²SCAN", "program": "dft", "energy_above_hull_meV_per_atom": 64, "magnetic_order": "none"}, "notes_on_the_results": {"notes": ["The plasma frequency is 5.68 eV at 33° from the normal to the ab plane, 4.70 along b and 3.43 at 16° from [10−1], with a root mean square of 4.69. On their own k-mesh, these sums have 0.26 states per eV and atom at the Fermi level.", "The resistivity times λ is 10.5 × 10⁻¹⁶ Ω m² at 31° from the normal to the ab plane, 17.1 along b and 25.7 at 14° from [10−1], with a harmonic mean of 15.6."]}, "run_times": {"this_property": ["r²SCAN single point with band energies, 5 runs (10 atoms, 320 k-points): from 11 s (bands at 164 k-points) to 22 s (bands at 1,214 k-points) on 16 vCPUs (AMD EPYC), summing to 80 s.", "BoltzTraP2, band interpolation and Boltzmann transport, 3 runs (10 atoms, 5 bands): from 8 s (164 irreducible k-points) to 13 s (1,214 irreducible k-points) on 4 vCPUs (AMD EPYC), summing to 30 s.", "Together these used 23 vCPU-minutes."]}}